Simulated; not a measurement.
{"formula": "NdTl3", "space_group": "Pm-3m", "property": "Bader charges", "method": {"name": "r²SCAN, with Bader's analysis of the density", "program": "our DFT code", "known_error": "In our tests on ten compounds of lanthanides with 4f in the core, our DFT code's charge on the lanthanide was 0.03 to 0.08 e higher than VASP's, and no other element's differed by more."}, "notes": ["A Bader charge is not an oxidation state: in a salt it's usually smaller, and in an alloy it also counts how the atoms share the space.", "Our own script averages the atoms' charges, and gives any maximum of the density on a bond between two like atoms of a non-metal or metalloid to those atoms.", "Electrons between the atoms, as in an electride, count as an atom's unless the density has a maximum there.", "The values leave out spin–orbit coupling.", "The remaining notes are on the crystal's structure and ground state.", "Nd is calculated as trivalent, with its 4f electrons held in the core, so their moment and levels are left out. Its PAW file is pslibrary's, regenerated with an added f projector that was set by agreement with VASP.", "The ground state's values with spin–orbit coupling are our DFT code's without it, plus the changes that VASP finds in r²SCAN, since our DFT code can't add it with our PAW files that hold 4f electrons in the core."], "structure": {"cell": {"a": 4.796}, "sites": [["Nd", "1a", 0, 0, 0], ["Tl", "3c", 0, 0.5, 0.5]], "relaxed_in": "r²SCAN", "starting_structure": "a measured one from the Crystallography Open Database"}, "values": {"mean_charges_e": {"Nd": 1.37, "Tl": -0.46}, "mean_basin_volumes_Å3": {"Nd": 22.3, "Tl": 29.3}}, "ground_state": {"method": "r²SCAN", "program": "our DFT code", "energy_above_hull_meV_per_atom": 0, "magnetic_order_without_4f_moments": "none"}, "notes_on_the_results": {"notes": ["The remaining notes are on the crystal's structure and ground state.", "Spin–orbit coupling takes the ground state's density of states at the Fermi level from 0.47 to 0.58 per eV per atom."]}, "run_times": {"this_property": ["Our DFT code, r²SCAN single point with Bader charges (4 atoms, 2,048 k-points): 11 s on 4 vCPUs (AMD EPYC)."]}}